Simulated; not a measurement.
{"formula": "Sr2Y2Si2O", "space_group": "I4/mmm", "property": "band gap", "method": {"name": "HSE06, without phonons or spin–orbit coupling", "program": "dft", "known_error": "In our tests HSE06 closed several narrow gaps, of up to 0.3 eV, and an optical one of 0.75 eV. A zero can also be false where the real crystal has a lower symmetry."}, "notes": ["The calculation keeps the crystal's symmetry, so it could miss a gap that needs orbitals or charges to order, or atoms to pair."], "caution": "The crystal's structure or ground state is in some doubt; see the notes after the results.", "values": {"band_gap_eV": 0.0}, "structure": {"cell": {"a": 4.638, "c": 16.476}, "sites": [["Sr", "4e", 0, 0, 0.1752], ["Y", "4c", 0, 0.5, 0], ["Si", "4e", 0, 0, 0.3778], ["O", "2a", 0, 0, 0]], "relaxed_in": "r²SCAN", "starting_structure": "a guess, made by putting other elements into a known structure and scaling its cell"}, "ground_state": {"method": "r²SCAN", "program": "dft", "energy_above_hull_meV_per_atom": 0, "band_gap_eV": 0.0, "magnetic_order": "none"}, "notes_on_the_results": {"notes": ["The valence and conduction bands overlap, by at least 0.10 eV.", "The remaining notes are on the crystal's structure and ground state.", "The ground state's bands, in r²SCAN, touch or overlap only slightly, and that functional can close a real gap."]}, "run_times": {"this_property": ["HSE06 single point with band energies (7 atoms, 147 k-points, bands at 6 k-points): 22 s on 16 vCPUs (AMD EPYC)."]}}